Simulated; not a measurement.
{"formula": "SrMnCl4", "space_group": "I4_1/amd", "property": "orbital make-up of the electronic states", "method": {"name": "r²SCAN+U+rVV10 (U = 1.7 eV on Mn), with Löwdin's projections of the states", "program": "our DFT code", "known_error": "In our tests on eleven compounds of Cr to Ni, VASP's U, which acts on other orbitals than our DFT code's, gave the d states 1 to 9 points more of the valence edge, in one made the lowest empty state another band's, and moved the d states' centre up by up to 0.4 eV and the anion's p down by up to 0.6 in the five where those were compared, while another choice of orbitals often changes a share by 10 to 60% of itself."}, "notes": ["Our DFT code projects the states on free atoms' orbitals, made orthogonal by Löwdin's method, and our own script averages over energy, so counts and shares are approximate.", "A shell's centre is the mean energy of the middle 80% of its filled states, over all its element's atoms, and its marks are the means around their 10% and 90% points. Its count includes its share of the bonds, so a formally empty shell has one too.", "Energies are from the valence-band top, and states are counted down to −12 eV, or −17 for Cl 3p. A shell may have gaps between its marks, so its centre is a mean and needn't be a level. Weight in a distant band can pull a mark far out, and the centre too.", "The U lowers the filled states of the shell that it acts on and raises the empty ones, so these figures depend on its size.", "The shares of the highest filled and the lowest empty state are means over any states that are degenerate with them. Those within 0.3 eV can differ, since a flatter band nearby can outweigh that state.", "The rest of the states lies in shells that aren't named, such as most elements' outer s, or in no orbital, as between the atoms. At the lowest empty state it is so large that the named shells are a poor description. Most metals' empty p shells aren't projected on, so their neighbours' counts and shares take in part of that weight.", "The empty d shell of Sr is projected on for the shares, and not for the counts.", "The d shell of Sr is wide enough to take in part of the neighbours' states, so its weight in the filled states can be too high.", "The remaining notes are on the crystal's structure and ground state.", "In our tests on five chlorides and bromides, the gap in r²SCAN with a U was up to 1.5 eV too narrow.", "r²SCAN+U+rVV10 can choose the wrong magnetic order, or give one to a crystal that really has none."], "caution": "The crystal's structure or ground state is in some doubt; see the notes after the results.", "structure": {"origin_choice": 2, "cell": {"a": 9.218, "c": 8.382}, "sites": [["Sr", "4a", 0, 0.75, 0.125], ["Mn", "4b", 0, 0.25, 0.375], ["Cl", "16h", 0, 0.0622, 0.1845]], "relaxed_in": "r²SCAN+U+rVV10 (U = 1.7 eV on Mn)", "starting_structure": "a calculated one from the Alexandria database"}, "values": {"filled_shells": {"Mn 3d": {"electrons_per_atom": 5.2, "centre_eV": -2.28, "lower_mark_eV": -3.6, "upper_mark_eV": -0.2}, "Cl 3p": {"electrons_per_atom": 5.7, "centre_eV": -1.79, "lower_mark_eV": -3.4, "upper_mark_eV": -0.6}}, "shares_within_0.3_eV_of_the_valence_band_top_percent": {"Cl 3p": 61, "Mn 3d": 35, "Sr 4d": 2, "the rest": 2}, "shares_within_0.3_eV_of_the_conduction_band_bottom_percent": {"Mn 3d": 84, "Sr 4d": 3, "Cl 3p": 3, "the rest": 10}, "shares_of_the_highest_filled_state_percent": {"Cl 3p": 63, "Mn 3d": 35, "the rest": 2}, "shares_of_the_lowest_empty_state_percent": {"Mn 3d": 46, "Cl 3p": 2, "Sr 4d": 1, "the rest": 51}}, "ground_state": {"method": "r²SCAN+U+rVV10", "program": "our DFT code", "energy_above_hull_meV_per_atom": 77, "magnetic_order": "antiferromagnetic"}, "notes_on_the_results": {"notes": ["The remaining notes are on the crystal's structure and ground state.", "Another structure of this formula, one from Alexandria in space group I4_1/a, lies 54 meV per atom below the crystal."]}, "run_times": {"this_property": ["Our DFT code, r²SCAN+U+rVV10 single point with density of states, 2 runs (12 atoms, 4×4×4 k-mesh, 9×9×9 k-mesh for the density of states, spin-polarised): 80 to 81 s each on 16 vCPUs (Intel Xeon).", "Of these, the runs added for the analysis of the shells (methods run: r²SCAN+U+rVV10) used 21 vCPU-minutes.", "Of these, the runs added for the analysis of the band edges (methods run: r²SCAN+U+rVV10) used 22 vCPU-minutes.", "A calculation may also rest on runs that weren't added for it."]}}